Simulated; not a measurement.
{"formula": "Ca4GdO(BO3)3", "space_group": "Cm", "property": "surface energy and band edges", "of": {"face": "(1 3 0)", "terminations": ["O (out of CaO), with Ca at 0.67 Å beneath it as cut", "Ca (out of CaO), with O at 0.16 Å and Ca at 0.42 Å beneath it as cut"]}, "method": {"name": "r²SCAN on a slab", "program": "dft"}, "notes": ["The cut shares one plane's atoms unevenly between the two sides, and a face that ends in a whole plane can have very different values.", "The cut breaks 15.7 Ca–O (2.33 to 2.60 Å) and 2.0 Gd–O (2.39 Å) bonds per nm², for the two new faces together.", "The slab's two sides differ, so its energy and stress are their means, and any pair of numbers is in the order of the terminations.", "The slab is bare and stoichiometric. A learned potential (PET-OMat, with Tb for Gd) chose its cut.", "The remaining notes are on the crystal's structure and ground state.", "The gap in r²SCAN is typically 20 to 30% too narrow, by our tests.", "r²SCAN can choose the wrong magnetic order, or give one to a crystal that really has none."], "caution": "Some of these results are doubtful; see the notes after them.", "structure": {"cell": {"a": 8.077, "b": 15.998, "c": 3.552, "beta": 101.28}, "sites": [["Ca", "4b", 0, 0.1127, 0], ["Ca", "4b", 0.1227, 0.3175, 0.3293], ["Gd", "2a", 0.3592, 0, 0.6728], ["B", "2a", 0.7341, 0, 0.3733], ["B", "4b", 0.3093, 0.1944, 0.7549], ["O", "2a", 0.1855, 0, 0.0924], ["O", "2a", 0.5599, 0, 0.2765], ["O", "4b", 0.1521, 0.1718, 0.5572], ["O", "4b", 0.3201, 0.4253, 0.4214], ["O", "4b", 0.3279, 0.269, 0.9502], ["O", "4b", 0.4472, 0.1429, 0.7527]], "relaxed_in": "r²SCAN", "starting_structure": "a measured one from the Crystallography Open Database", "slab": {"atoms": 180, "thickness_A": 22.1, "surface_cell": {"a": 7.1, "b": 14.52, "gamma": 99.4}}}, "values": {"mean_surface_energy_J_per_m2": null, "ionisation_energy_eV": null, "electron_affinity_eV": null}, "ground_state": {"method": "r²SCAN", "program": "dft", "energy_above_hull_meV_per_atom": 0, "magnetic_order": "antiferromagnetic"}, "notes_on_the_results": {"notes": ["As cut, the slab has an electric field inside, from a polar cut or from charge that passes between its sides, and it wasn't relaxed. Another termination of this face needn't have one. Such a field tilts a slab's levels, and makes its energy depend on its thickness. So its figures are unreliable, and none is given as a value."], "on_the_method": {"known_error": "None applies, since it gives no value."}}, "run_times": {"this_property": ["The learned potential PET-OMat, first guess at the structure, which DFT may not use (36 atoms): 14 s on 4 vCPUs (AMD EPYC).", "The learned potential PET-OMat, screening and relaxations of candidate slabs, 10 runs: from 6 s (at most 96 atoms) to 8.7 min (at most 200 atoms, 8 faces) on 16 vCPUs, summing to 28 min.", "r²SCAN single point, 23 runs (spin-polarised): from 18 s (36 atoms, 36 k-points) to 33 min (108 atoms, 49 k-points, cell with vacuum) on 16 vCPUs, summing to 3.8 h.", "r²SCAN single point, 5 runs (spin-polarised, cell with vacuum): from 6.5 min (108 atoms, 49 k-points) to 24 min (180 atoms, 28 k-points) on 32 vCPUs (AMD EPYC), summing to 75 min.", "r²SCAN single point with band energies, 2 runs (36 atoms, bands at 1 k-point, spin-polarised): 26 s (12 k-points) and 30 s (3×3×3 k-mesh) on 16 vCPUs (Intel Xeon).", "HSE06 single point with band energies (36 atoms, 12 k-points, bands at 2 k-points, spin-polarised): 1.9 min on 16 vCPUs (Intel Xeon).", "Together these used 108 vCPU-hours.", "These runs were for 9 cuts of its faces together."]}}